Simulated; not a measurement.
{"formula": "Pb2NbO2(SeO3)2Cl", "space_group": "P2_1", "property": "relaxed structure and ground state", "method": {"name": "SCAN", "program": "VASP 6.6.1", "in_general": "The crystal is relaxed with density functional theory in VASP, a plane-wave PAW code, using SCAN, a meta-GGA functional, with spin. DFT starts from a learned potential's guess (PET-MAD or PET-OMat) where that lies near the starting structure, and from the starting structure too where the guess goes far. A few collinear magnetic orders are tried wherever a moment survives, and the relaxation keeps the starting symmetry unless such an order lowers it. All this is at 0 K, for perfectly ordered crystals, without zero-point energy, spin–orbit coupling, a Hubbard U or long-range dispersion forces. VASP gives the energies, forces and stresses, and our own optimiser moves the atoms and the cell, with the stress corrected for the finite cutoff.", "caveats": ["Spin–orbit coupling, which is left out, may narrow this gap. In our tests on 186 insulators with lead, pooled over methods from PBE and r²SCAN to hybrids and G₀W₀, it took 0.3 eV off the gap in the median, and up to 1.4."]}, "values": {"volume_Å3_per_atom": 16.58, "density_g_per_cm3": 5.93, "formation_energy_eV_per_atom": -1.568, "band_gap_eV": 2.79, "least_direct_gap_eV": 2.88, "magnetic_order": "none"}, "structure": {"cell": {"a": 8.582, "b": 5.42, "c": 10.767, "beta": 112.05}, "sites": [["Pb", "2a", 0.1844, 0, 0.2028], ["Pb", "2a", 0.3096, 0.4549, 0.5205], ["Nb", "2a", 0.3417, 0.4533, 0.9314], ["Se", "2a", 0.116, 0.9539, 0.7953], ["Se", "2a", 0.4849, 0.4471, 0.2723], ["Cl", "2a", 0.1404, 0.9351, 0.4541], ["O", "2a", 0.0911, 0.4028, 0.2664], ["O", "2a", 0.1232, 0.2268, 0.8809], ["O", "2a", 0.176, 0.7422, 0.927], ["O", "2a", 0.3182, 0.3851, 0.1275], ["O", "2a", 0.3277, 0.5158, 0.7659], ["O", "2a", 0.4226, 0.7005, 0.3354], ["O", "2a", 0.4391, 0.2232, 0.3686], ["O", "2a", 0.4671, 0.1446, 0.9619]], "relaxed_in": "SCAN", "starting_structure": "a measured one from the Crystallography Open Database", "before_relaxation": {"space_group": "P2_1", "cell": {"a": 8.511, "b": 5.415, "c": 10.73, "beta": 111.75}, "sites": [["Pb", "2a", 0.1832, 0, 0.1984], ["Pb", "2a", 0.3039, 0.458, 0.5168], ["Nb", "2a", 0.341, 0.4547, 0.9334], ["Se", "2a", 0.1165, 0.9561, 0.7982], ["Se", "2a", 0.4852, 0.449, 0.2735], ["Cl", "2a", 0.1339, 0.9346, 0.4528], ["O", "2a", 0.0914, 0.4043, 0.267], ["O", "2a", 0.1236, 0.2253, 0.8846], ["O", "2a", 0.174, 0.7423, 0.9293], ["O", "2a", 0.3194, 0.3875, 0.1291], ["O", "2a", 0.3281, 0.5164, 0.7678], ["O", "2a", 0.4209, 0.701, 0.3358], ["O", "2a", 0.44, 0.2256, 0.3682], ["O", "2a", 0.4679, 0.1475, 0.9633]]}}, "measured": ["Measured at an unlisted temperature: a = 8.511 Å, b = 5.415 Å, c = 10.730 Å and β = 111.75° (Cao et al., Chemical Communications, 2013; COD 7109946). The relaxed volume is 1.1% larger. In the measured cell, the relaxed fractional coordinates put every atom within 0.06 Å of its measured place."], "notes_on_the_results": {"notes": ["Relaxed Pb₂NbO₂(SeO₃)₂Cl: space group P2_1, 28 atoms in the primitive cell, 16.58 Å³ per atom, 5.93 g/cm³", "Neighbours: Pb1 has 5 O at 2.51 to 2.86 Å and 1 Cl at 2.89 Å [1 more O at 3.16 Å]. Pb2 has 6 O at 2.50 to 2.85 Å and 2 Cl at 2.93 and 3.13 Å. Nb has 6 O at 1.77 to 2.23 Å [NbO₆ octahedron, uneven bonds, angles 76 to 103°]. Se1 and Se2 have 3 O at 1.67 to 1.75 Å [SeO₃ trigonal pyramid]. Cl has 3 Pb (1 at 2.89, 1 at 2.93 and 1 at 3.13 Å). O1 has 1 Se at 1.67 Å and 2 Pb at 2.51 and 2.69 Å. O2 and O4 have 1 Se at 1.71 to 1.73 Å, 1 Nb at 2.13 to 2.23 Å (Se–O–Nb 119°) and 1 Pb at 2.65 to 2.86 Å. O3 has 1 Se at 1.75 Å and 1 Nb at 2.10 Å (Se–O–Nb 120°). O5 has 1 Nb at 1.77 Å and 1 Pb at 2.61 Å (Nb–O–Pb 162°). O6 and O7 have 1 Se at 1.70 to 1.73 Å and 3 Pb at 2.50 to 2.85 Å. O8 has 2 Nb at 1.92 and 1.95 Å (149° apart). The shortest Pb–Se distance is 3.41 Å and Nb–Nb 3.73 Å.", "Formation energy: −1.568 eV per atom, from fcc Pb (space group Fm-3m), bcc Nb (space group Im-3m), trigonal Se (space group P3_121), Cl₂ molecules and O₂ molecules.", "Magnetism: no moments survive from a start with parallel spins.", "Band gap (SCAN): 2.79 eV, indirect, from a point near k = (0, 0.36, 0.5) to Γ. The least direct gap is 2.88 eV, at the zone-boundary point k = (0, 0, 0.5). Spin–orbit coupling, which is left out, may narrow this gap. In our tests on 186 insulators with lead, pooled over methods from PBE and r²SCAN to hybrids and G₀W₀, it took 0.3 eV off the gap in the median, and up to 1.4. Here k is in the reciprocal axes of the conventional cell."]}, "run_times": {"this_calculation": ["The learned potential PET-MAD, first guess at the structure, which DFT may not use (28 atoms): 14 s on 4 vCPUs (AMD EPYC).", "VASP, SCAN single point (28 atoms, 12 k-points, spin-polarised, light settings): 16 min on 4 vCPUs (AMD EPYC).", "The learned potential PET-OMat, finite-difference Hessian to precondition DFT's relaxation, 3 runs (28 atoms): 13 to 17 s each on 4 vCPUs (AMD EPYC), summing to 47 s.", "VASP, SCAN relaxation, 3 runs (28 atoms): from 17 min (12 k-points, 10 steps) to 36 min (50 k-points, 4 steps) on 16 vCPUs, summing to 78 min.", "VASP, SCAN single point with band energies (28 atoms, 24 k-points, bands at 77 k-points): 53 min on 16 vCPUs (AMD EPYC).", "Together these used 36 vCPU-hours."]}}